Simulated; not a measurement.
{"formula": "ScMg2CBi", "space_group": "P4/mmm", "property": "optical response and colour of a metal", "method": {"name": "r²SCAN", "program": "dft", "known_error": "In our tests on 21 metals, its reflectance near 633 nm missed the measured one by 4 percentage points in the median, but by 19 to 28 in copper, TiN and AuAl₂, and in an earlier test by 38 in VN."}, "notes": ["The spectrum is that of independent particles, without local fields or spin–orbit coupling. The free electrons' damping isn't calculated, but taken as 0.1 eV. The transitions between bands are smeared by 0.1 eV, and their lifetimes, which would smooth peaks and dips, are left out.", "A reflectance is a flat surface's at normal incidence, and the colour is that of its mirror reflection in daylight. They and ε are means over polarisations. The film is free-standing and has that mean ε, and the sunlight is AM1.5G. The sphere is far smaller than the wavelength, and a value for a range is a mean over photon energy.", "The lowest plasmon is taken as the first energy at which ε₁ rises through zero with an ε₂ under 2, or under 5 if that zero is sharp. The strongest peak of energy loss can lie far higher. Over 8 eV ε₁ often grazes zero, so the plasmon can be many eV wide, and another zero could have counted. Its energy hasn't been tested against measurement."], "structure": {"cell": {"a": 4.448, "c": 4.622}, "sites": [["Sc", "1a", 0, 0, 0], ["Mg", "2e", 0, 0.5, 0.5], ["C", "1b", 0, 0, 0.5], ["Bi", "1c", 0.5, 0.5, 0]], "relaxed_in": "r²SCAN", "starting_structure": "a calculated one from the Alexandria database"}, "values": {"unscreened_plasma_energy_of_free_electrons_eV": 2.17, "least_unscreened_plasma_energy_over_polarisations_eV": 1.67, "polarisation_of_plasmon_and_onset": "across c", "lowest_plasmon_eV": 15.24, "interband_onset_eV": null, "reflectance_percent": {"450 nm": 51, "550 nm": 52, "633 nm": 49, "650 nm": 49}, "permittivity_at_633_nm": {"ε1": 14, "ε2": 22}, "interband_ε2": {"0.5 eV": 6.2, "0.75 eV": 6.4, "1 eV": 6.6, "1.25 eV": 10, "1.5 eV": 18, "2 eV": 22, "3 eV": 14, "5 eV": 9.0}, "colour_CIELAB": {"L*": 77, "a*": -2, "b*": 0, "C*": 2}, "sunlight_absorbed_by_an_opaque_piece_percent": 53, "daylight_through_a_10_nm_film_percent": 19, "width_of_hyperbolic_range_eV": 0.0, "absorption_of_a_small_sphere_in_water_um2_per_um3": {"400 to 700 nm": 12, "700 to 1350 nm": 2.9}, "mean_interband_ε2_from_800_to_2500_nm": 9.0}, "ground_state": {"method": "r²SCAN", "program": "dft", "energy_above_hull_meV_per_atom": 2, "magnetic_order": "none"}, "notes_on_the_results": {"notes": ["The free electrons' plasma energy is 2.17 eV (2.4 across c and 1.7 along c). The plasmon is given for light polarised across c, where the crystal conducts best. That polarisation's ε₁ first rises through zero at 0.57 eV, but with an ε₂ of 9.3 that is too damped to count as a plasmon. The lowest zero that is sharp, or has little loss, is the plasmon at 15.24 eV.", "Up to 8 eV, the mean ε₂ of the transitions between bands has a local peak of 24 at 2.2 eV. For light polarised across c, the ε₂ of the transitions between bands is already over 1 at 0.3 eV, the lowest energy that is looked at, so no onset is given. A clear window, in which it stays under 1 just above the plasmon, is looked for only where the plasmon lies under 5 eV.", "At 633 nm, by axis, ε is 12 + 16i across c and 17 + 33i along c. Depending on the polarisation, it reflects 45% across c and 57% along c, a contrast of 12 points.", "The absorption of a small sphere of it in water has no strong, clear peak between 0.5 and 5 eV, but rises to 57 μm² per μm³ by 5 eV. The sphere's plasmon needs ε₁ near −3.5 and a small ε₂.", "From 2.30 eV to 3.53 eV, ε₁ is negative for one polarisation and positive for another, and that is the widest of several such stretches. But to count as hyperbolic it has to be larger in size than ε₂ in both, and no such range is 0.05 eV wide. Within that stretch it comes nearest at 2.61 eV, where ε is 4.9 + 17i across c and −6.6 + 23i along c."]}, "run_times": {"this_property": ["r²SCAN single point with independent-particle optics (5 atoms, 640 k-points, 320-point k-mesh for the optics, 59 bands, k·p interpolation between the k-points): 29 s on 4 vCPUs (AMD EPYC)."]}}